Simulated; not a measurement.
{"formula": "Sc4Pt3Zn", "space_group": "R-3m", "property": "plasma frequency and Fermi velocity", "method": {"name": "r²SCAN", "program": "The DFT code and BoltzTraP2 26.3.1", "known_error": "In our tests on 28 metals, its plasma frequencies missed the measured ones by 13% in the median and were mostly too high, most of all in the magnets Fe and FeSn, at 1.7 and 2.6 times the measured."}, "notes": ["BoltzTraP2 interpolated the bands from 1030 irreducible k-points. The sums over the Fermi surface are at 300 K, without spin–orbit coupling. The plasma frequency is Drude's, unscreened. All electrons are taken to have one mean free path λ, which isn't calculated. Correlations that make electrons heavier are left out."], "values": {"plasma_frequency_eV": 4.67, "rms_fermi_velocity_1e5_m_per_s": 5.0, "resistivity_times_mean_free_path_1e-16_ohm_m2": 12.2, "lowest_plasma_frequency_eV": 4.28, "highest_plasma_frequency_eV": 4.85, "resistivity_times_mean_free_path_along_best_axis_1e-16_ohm_m2": 11.3, "resistivity_times_mean_free_path_along_worst_axis_1e-16_ohm_m2": 14.5}, "structure": {"cell": {"a": 4.652, "c": 22.886}, "sites": [["Sc", "6c", 0, 0, 0.123], ["Sc", "6c", 0, 0, 0.3732], ["Pt", "3a", 0, 0, 0], ["Pt", "6c", 0, 0, 0.2447], ["Zn", "3b", 0, 0, 0.5]], "relaxed_in": "r²SCAN", "starting_structure": "a calculated one from the Alexandria database"}, "ground_state": {"method": "r²SCAN", "program": "dft", "energy_above_hull_meV_per_atom": 8, "magnetic_order": "none"}, "notes_on_the_results": {"notes": ["The plasma frequency is 4.85 eV in the ab plane and 4.28 along c, with a root mean square of 4.67. On their own k-mesh, these sums have 0.60 states per eV and atom at the Fermi level.", "The resistivity times λ is 11.3 × 10⁻¹⁶ Ω m² in the ab plane and 14.5 along c, with a harmonic mean of 12.2."]}, "run_times": {"this_property": ["r²SCAN single point with band energies, 2 runs (8 atoms, 338 k-points): 20 s (bands at 58 k-points) and 21 s (bands at 144 k-points) on 4 vCPUs (AMD EPYC).", "r²SCAN single point with band energies, 5 runs (8 atoms, 338 k-points): from 11 s (bands at 320 k-points) to 22 s (bands at 1,030 k-points) on 16 vCPUs (AMD EPYC), summing to 74 s.", "BoltzTraP2, band interpolation and Boltzmann transport, 4 runs (8 atoms, 5 bands): from 8 s (144 irreducible k-points) to 11 s (396 irreducible k-points) on 4 vCPUs (Intel Xeon), summing to 38 s.", "Together these used 25 vCPU-minutes."]}}